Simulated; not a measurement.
{"formula": "LaRhAl3", "space_group": "I4mm", "property": "optical response and colour of a metal", "method": {"name": "r²SCAN", "program": "dft", "known_error": "In our tests on 21 metals, its reflectance near 633 nm missed the measured one by 4 percentage points in the median, but by 19 to 28 in copper, TiN and AuAl₂, and in an earlier test by 38 in VN."}, "notes": ["The spectrum is that of independent particles, without local fields or spin–orbit coupling. The free electrons' damping isn't calculated, but taken as 0.1 eV. The transitions between bands are smeared by 0.1 eV, and their lifetimes, which would smooth peaks and dips, are left out.", "A reflectance is a flat surface's at normal incidence, and the colour is that of its mirror reflection in daylight. They and ε are means over polarisations. The film is free-standing and has that mean ε, and the sunlight is AM1.5G. The sphere is far smaller than the wavelength, and a value for a range is a mean over photon energy.", "r²SCAN misplaces the f levels of La, so the transitions from or to them are unreliable.", "The lowest plasmon is taken as the first energy at which ε₁ rises through zero with an ε₂ under 2, or under 5 if that zero is sharp. The strongest peak of energy loss can lie far higher. Over 8 eV ε₁ often grazes zero, so the plasmon can be many eV wide, and another zero could have counted. Its energy hasn't been tested against measurement."], "structure": {"cell": {"a": 4.319, "c": 10.809}, "sites": [["La", "2a", 0, 0, 0], ["Rh", "2a", 0, 0, 0.364], ["Al", "2a", 0, 0, 0.5918], ["Al", "4b", 0, 0.5, 0.2497]], "relaxed_in": "r²SCAN", "starting_structure": "a calculated one from the Open Quantum Materials Database"}, "values": {"unscreened_plasma_energy_of_free_electrons_eV": 4.66, "least_unscreened_plasma_energy_over_polarisations_eV": 3.82, "polarisation_of_plasmon_and_onset": "across c", "lowest_plasmon_eV": 13.9, "interband_onset_eV": null, "reflectance_percent": {"450 nm": 49, "550 nm": 53, "633 nm": 57, "650 nm": 59}, "permittivity_at_633_nm": {"ε1": -5.8, "ε2": 15}, "interband_ε2": {"0.5 eV": 74, "0.75 eV": 66, "1 eV": 40, "1.25 eV": 23, "1.5 eV": 20, "2 eV": 14, "3 eV": 11, "5 eV": 9.6}, "plasmonic_quality_−ε1/ε2_at_633_nm": 0.39, "colour_CIELAB": {"L*": 78, "a*": 1, "b*": 4, "C*": 4}, "sunlight_absorbed_by_an_opaque_piece_percent": 37, "daylight_through_a_10_nm_film_percent": 31, "width_of_hyperbolic_range_eV": 0.0, "absorption_of_a_small_sphere_in_water_um2_per_um3": {"400 to 700 nm": 21, "700 to 1350 nm": 5.4}, "mean_interband_ε2_from_800_to_2500_nm": 43}, "ground_state": {"method": "r²SCAN", "program": "dft", "energy_above_hull_meV_per_atom": 73, "magnetic_order": "none"}, "notes_on_the_results": {"notes": ["The free electrons' plasma energy is 4.66 eV (5.0 across c and 3.8 along c). The plasmon is given for light polarised across c, where the crystal conducts best. With the transitions between bands, the lowest plasmon lies at 13.90 eV, where that polarisation's ε₁ rises through zero and ε₂, with the free electrons' part, is 0.63.", "For light polarised across c, the ε₂ of the transitions between bands is already over 1 at 0.3 eV, the lowest energy that is looked at, so no onset is given. A clear window, in which it stays under 1 just above the plasmon, is looked for only where the plasmon lies under 5 eV.", "At 633 nm, depending on the polarisation, it reflects 61% across c and 51% along c, a contrast of 10 points.", "The absorption of a small sphere of it in water has no strong, clear peak between 0.5 and 5 eV, but rises to 57 μm² per μm³ by 5 eV. The sphere's plasmon needs ε₁ near −3.5 and a small ε₂.", "From 3.60 eV to 4.77 eV, ε₁ is negative for one polarisation and positive for another. But to count as hyperbolic it has to be larger in size than ε₂ in both, and no such range is 0.05 eV wide. Within that stretch it comes nearest at 3.73 eV, where ε is −1.3 + 8.8i across c and 1.1 + 7.2i along c."]}, "run_times": {"this_property": ["r²SCAN single point with independent-particle optics (5 atoms, 576 k-points, 67 bands, k·p interpolation between the k-points): 44 s on 4 vCPUs (AMD EPYC)."]}}